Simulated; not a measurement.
{"formula": "W2OF8", "space_group": "P1", "property": "band gap", "method": {"name": "HSE06, without phonons or spin–orbit coupling", "program": "dft", "known_error": "In our one test on a magnet of a 4d or 5d metal HSE06's gap was about 2 eV wider than the measured one, and in 44 magnetic insulators of 3d metals it missed by 0.7 eV on average."}, "notes": ["Those differ slightly, which adds to the error of any difference between the runs, and can by itself fail a check.", "Whether the gap is direct is judged in the zone of the magnetic cell, which is twice as large as the crystal's primitive cell and folds its bands.", "Spin–orbit coupling, which is left out, may change this gap.", "An atomic sphere holds only a third to three quarters of a 4d or 5d ion's spin.", "The remaining notes are on the crystal's structure and ground state.", "The magnetic orders were compared without spin–orbit coupling, which is strong on W, and can change which is lowest.", "r²SCAN+U+rVV10 can choose the wrong magnetic order, or give one to a crystal that really has none.", "A U can give moments to a compound with one d electron that really has none, as it does the metal SrVO₃, and VO₂, whose ions really pair.", "With a U, an order of the d orbitals can distort a crystal far more than it really does."], "caution": "The crystal's structure or ground state is in some doubt; see the notes after the results.", "structure": {"cell": {"a": 4.843, "b": 4.854, "c": 6.525, "alpha": 85.09, "beta": 75.59, "gamma": 78.18}, "sites": [["W", "1a", 0, 0, 0], ["W", "1a", 0.113, 0.2393, 0.4952], ["O", "1a", 0.0647, 0.1158, 0.246], ["F", "1a", 0.1458, 0.3239, 0.7977], ["F", "1a", 0.2619, 0.5498, 0.3574], ["F", "1a", 0.3735, 0.8125, 0.9046], ["F", "1a", 0.4723, 0.0183, 0.4853], ["F", "1a", 0.6403, 0.2225, 0.0102], ["F", "1a", 0.7435, 0.4374, 0.5867], ["F", "1a", 0.8294, 0.7021, 0.1372], ["F", "1a", 0.9657, 0.9174, 0.6973]], "relaxed_in": "r²SCAN+U+rVV10 (U = 3 eV on W)", "starting_structure": "a calculated one from the Alexandria database"}, "values": {"band_gap_eV": 1.63, "gap_type": "indirect", "least_direct_gap_eV": 1.78, "band_gap_with_spin_orbit_eV": null, "sizes_of_the_largest_moments_within_atomic_spheres_μB": {"W": 0.31}}, "ground_state": {"method": "r²SCAN+U+rVV10", "program": "dft", "energy_above_hull_meV_per_atom": 36, "band_gap_eV": 1.79, "band_gap_with_spin_orbit_eV": 1.79, "magnetic_order": "antiferromagnetic"}, "notes_on_the_results": {"notes": ["HSE06 with spin–orbit coupling isn't set up here for magnets. The change that the coupling makes in r²SCAN+U+rVV10 would leave a gap of 1.63 eV, but what it does to this partly filled shell there needn't hold in HSE06.", "The remaining notes are on the crystal's structure and ground state.", "The crystal's relaxation began in space group Cm with 11 atoms in the primitive cell, and didn't keep that symmetry.", "The gap in r²SCAN+U+rVV10 may be too narrow, but a U on Mo or W can also open a gap in a crystal that is really a metal.", "A U works against bonds between atoms of Mo or W, and favours moments in their place: in our tests with r²SCAN, it removed the pairs of MoO₂'s measured structure, and took the real La₂Mo₂O₇ from 9 to 67 meV per atom above the hull. Here such atoms have moments and lie near enough to bond, so those moments, the structure and any gap may be false, and the crystal may seem more stable than it is."]}, "run_times": {"this_property": ["HSE06 single point with band energies (22 atoms, 32 k-points, bands at 6 k-points, spin-polarised): 2.3 min on 16 vCPUs (AMD EPYC).", "PBEsol+U single point, 2 runs (22 atoms, 12 k-points, spin-polarised): 10 to 15 s each on 4 vCPUs (AMD EPYC).", "PBEsol+U search for the lowest filling of the orbitals (22 atoms, 12 k-points, spin-polarised, light settings): 85 s on 4 vCPUs (AMD EPYC).", "HSE06 single point with band energies (22 atoms, 32 k-points, bands at 6 k-points, spin-polarised): 11 min on 16 vCPUs (AMD EPYC).", "Together these used 3.8 vCPU-hours."]}}